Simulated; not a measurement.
{"formula": "Pd2ZrAl", "space_group": "Fm-3m", "property": "relaxed structure and ground state", "method": {"name": "HSEsol", "program": "dft", "in_general": "The crystal is relaxed with density functional theory in a plane-wave PAW code, using HSEsol, a hybrid of PBEsol with a quarter of exact exchange at short range, with spin. DFT starts from a learned potential's guess (PET-MAD or PET-OMat) where that lies near the starting structure, and from the starting structure too where the guess goes far. A few collinear magnetic orders are tried wherever a moment survives, and the relaxation keeps the starting symmetry unless such an order lowers it. All this is at 0 K, for perfectly ordered crystals, without zero-point energy, spin–orbit coupling, a Hubbard U or long-range dispersion forces. Here r²SCAN relaxes each crystal first and searches its magnetic orders. HSEsol then relaxes it again on a coarser k-mesh, and its energy is corrected to the usual mesh by the change that r²SCAN shows between the two. In HSE06, where we tested it, that leaves an error of about 2 meV per atom in an insulator, and up to 20 in a metal. Where both functionals give a crystal no moments and a gap of over 0.15 eV, and r²SCAN shows that the coarser mesh displaces its structure, that is corrected in the same way.", "caveats": ["HSEsol keeps HSE06's screening length, which HSE06's authors chose partly by its agreement with 13 solids' measured band gaps."]}, "notes": ["HSEsol began from r²SCAN's result, and ran on a coarser k-mesh. Its energy is corrected to the usual mesh by the change that r²SCAN shows between the two, which in a metal leaves it uncertain by 5 to 20 meV per atom."], "values": {"volume_Å3_per_atom": 16.15, "density_g_per_cm3": 8.51, "formation_energy_eV_per_atom": -0.951, "band_gap_eV": 0.0, "magnetic_order": "none"}, "structure": {"cell": {"a": 6.37}, "sites": [["Pd", "8c", 0.25, 0.25, 0.25], ["Zr", "4a", 0, 0, 0], ["Al", "4b", 0.5, 0.5, 0.5]], "relaxed_in": "HSEsol", "starting_structure": "a calculated one from the Materials Project", "before_relaxation": {"space_group": "Fm-3m", "cell": {"a": 6.425}, "sites": [["Pd", "8c", 0.25, 0.25, 0.25], ["Zr", "4a", 0, 0, 0], ["Al", "4b", 0.5, 0.5, 0.5]]}}, "notes_on_the_results": {"notes": ["Relaxed Pd₂ZrAl: space group Fm-3m, 4 atoms in the primitive cell, 16.15 Å³ per atom, 8.51 g/cm³", "Neighbours: Pd has 4 Al at 2.76 Å, 4 Zr at 2.76 Å and 6 Pd at 3.18 Å. Zr has 8 Pd at 2.76 Å and 6 Al at 3.18 Å. Al has 8 Pd at 2.76 Å and 6 Zr at 3.18 Å.", "Formation energy: −0.951 eV per atom, from fcc Pd (space group Fm-3m, ferromagnetic in the lowest state that our search found in HSEsol, unlike the real metal), ω-Zr (space group P6/mmm; HSEsol puts this form 12 meV per atom lower than hcp Zr) and fcc Al (space group Fm-3m).", "Magnetism: no moments. No lower state with moments came from a search in r²SCAN, or from a start with high spins in HSEsol.", "r²SCAN had relaxed the crystal to 16.56 Å³ per atom.", "Band gap (HSEsol): none, so it is a metal."]}, "run_times": {"this_calculation": ["r²SCAN single point, 9 runs: from 3 s (4 atoms, 7×7×7 k-mesh) to 19 s (4 atoms, 15×15×15 k-mesh) on 4 vCPUs, summing to 68 s.", "r²SCAN relaxation, 2 runs (4 atoms, 4 steps): 6 s (8×8×8 k-mesh) and 12 s (15×15×15 k-mesh) on 4 vCPUs (AMD EPYC).", "HSEsol single point, 3 runs (4 atoms, 7×7×7 k-mesh): from 16 s to 71 s (spin-polarised) on 16 vCPUs (AMD EPYC), summing to 1.9 min.", "HSEsol relaxation (4 atoms, 7×7×7 k-mesh, 5 steps): 47 s on 16 vCPUs (AMD EPYC).", "Together these used 48 vCPU-minutes."]}}